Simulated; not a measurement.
{"formula": "ZrSe2", "space_group": "P-3m1", "property": "relaxed structure and formation energy", "method": {"name": "r²SCAN+rVV10", "program": "dft", "known_error": "On layered crystals in our tests, it missed measured formation enthalpies by 0.08 eV per atom and volumes by 1.9% on average. Its competing phases and elements may have used one too. Put on one zero, their energies agreed within 0.13 meV per atom in nine of ten, but about one magnetic run in fifty ended in another state."}, "notes": ["A learned potential took the relaxation's first steps, and DFT finished it. No distortion of lower symmetry was looked for, except any that an order of spins or orbitals brings, so the crystal may be unstable against one.", "The hull is built from a list of measured and predicted phases of these elements, in the same method. Most of those were relaxed by a learned potential and then loosely by DFT, which in a few left the potential's cell as it was.", "In our tests the cohesive energies of 22 transition metals missed by 0.4 eV per atom on average, and a compound carries its elements' errors in proportion.", "The formation energy is relative to ω-Zr (lower in r²SCAN+rVV10 than its usual form) and trigonal Se.", "Our list of phases has no other structure of this formula, so none was compared."], "caution": "Some of these results are doubtful; see the notes after them.", "values": {"formation_energy_eV_per_atom": -1.57, "energy_above_hull_meV_per_atom": 0, "cohesive_energy_eV_per_atom": 5.36, "band_gap_eV": 0.59, "gap_is_direct": false, "least_direct_gap_eV": 1.34, "density_g_per_cm3": 5.38, "volume_Å3_per_atom": 25.62, "magnetic_order": "none", "dimensions_of_bonding": 2, "is_polar": false, "nearest_neighbours_Å": {"Zr–Se": 2.69}, "neighbours": {"Zr": "6 Se at 2.69 Å [ZrSe₆ octahedron]", "Se": "3 Zr at 2.69 Å"}, "shortest_distances_of_other_pairs_Å": {"Zr–Zr": 3.79}, "lowest_mixture_of_other_formulas": [{"formula": "Zr2Se3", "space_group": "Cc", "share_of_atoms": 0.556, "formation_energy_eV_per_atom": -1.602, "structure_is_by_analogy": true}, {"formula": "ZrSe3", "space_group": "P2_1/m", "share_of_atoms": 0.444, "formation_energy_eV_per_atom": -1.243, "structure_is_from": "the Materials Project"}], "energy_above_that_mixture_meV_per_atom": -127}, "measured": ["Measured: band gap 1.2 eV (1T).", "Measured: cohesive energy 5.09 eV per atom (heats of formation).", "Measured: density 5.47 g/cm³.", "Measured: density 5.48 g/cm³ (hexagonal).", "Measured: optical gap 1.2 eV (nominal composition, actually Se-deficient, optical measurements).", "Measured: optical gap 1.2 eV (C6 (CdI2 type), 298 K).", "Measured: smallest direct gap 1.61 eV."], "structure": {"cell": {"a": 3.788, "c": 6.183}, "sites": [["Zr", "1a", 0, 0, 0], ["Se", "2d", "1/3", "2/3", 0.2537]], "relaxed_in": "r²SCAN+rVV10", "before_relaxation": {"source": "a calculated one from the Materials Project", "space_group": "P-3m1", "cell": {"a": 3.811, "c": 6.4}, "sites": [["Zr", "1a", 0, 0, 0], ["Se", "2d", "1/3", "2/3", 0.2441]]}}, "notes_on_the_results": {"notes": ["With a gap as narrow as this crystal's, r²SCAN+rVV10 can put the wrong valley lowest, as it does in Ge.", "Through its 6 Se, Zr shares edges with 6 Zr.", "The strongest bonds, judged by their lengths, form layers, and the shortest contact between those is Se–Se at 3.75 Å.", "The relaxed crystal is itself among the listed phases, one from the Materials Project, and the Materials Project or the COD lists a sample in its space group.", "No moments survive from a start with parallel spins.", "The band gap is indirect, from Γ to L. The least direct gap lies at Γ.", "At its size, the gap in r²SCAN+rVV10 is typically 20 to 40% too narrow, by our tests, and can be under half the real one."]}, "run_times": {"relaxation_and_ground_state": ["r²SCAN+rVV10 single point, 2 runs (3 atoms): 4 s (144 k-points, spin-polarised) and 4 s (576 k-points) on 4 vCPUs (Intel Xeon).", "r²SCAN+rVV10 relaxation, 2 runs (3 atoms): 7 s (576 k-points, 2 steps) and 8 s (288 k-points, 7 steps) on 4 vCPUs (Intel Xeon).", "r²SCAN+rVV10 single point with band energies, 3 runs (3 atoms, 320 k-points): from 3 s (bands at 12 k-points) to 7 s (bands at 190 k-points) on 4 vCPUs (Intel Xeon), summing to 14 s.", "Together these used 2.5 vCPU-minutes."]}}